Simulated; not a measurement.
{"conductor": "W (bcc)", "boundary": "Σ57 (227)[1-10] symmetric tilt boundary", "disorientation_deg": 44.0, "series": ["The resistance of grain boundaries in W (bcc): symmetric tilt about [1-10]", "The resistance of the Σ57 (227)[1-10] symmetric tilt boundary in cubic conductors"], "method": "Landauer transmission at zero bias between two semi-infinite perfect crystals, from plane-wave PAW DFT in our DFT code, in r²SCAN, PBEsol, LAK (the meta-GGA of Lebeda, Aschebrock and Kümmel) and PBEsol+SOC (with spin–orbit coupling), all on one structure. The junction's potential comes from a slab of 264 atoms, with about 15 Å or more of each crystal, k-points that span 38 Å or more, a Gaussian smearing of 0.1 eV and no search for lower electronic states. Each crystal's potential comes from a bulk run of its own. The plane waves fade out smoothly around 330 eV in r²SCAN, 330 eV in PBEsol, 570 eV in LAK and 330 eV in PBEsol+SOC. The conductance per area, G, is averaged over the electrons' energies at 300 K, with the atoms at rest, and is summed over 373 inequivalent k-points in r²SCAN, which the program refined. With G₁ and G₂ the perfect crystals' ballistic conductances, the specific resistance is 1/G − (1/G₁ + 1/G₂)/2, a formula that takes the arriving electrons' directions to be randomised. 1 fΩ m² is 10⁻¹⁵ Ω m². In r²SCAN, PBEsol, LAK and PBEsol+SOC we left out the program's second self-consistent run, at 300 K and on refined k-points.", "structure_found_by": "The clean boundary is flat, ordered and at 0 K. 1,788 trials on interatomic potentials, ranked by the learned potential PET-MAD, proposed its forms. r²SCAN relaxed the best in a periodic bicrystal, whose boundaries are about 14 Å apart, and this is the lowest that ended soundly, or the simplest that ties with it. It was then set between two perfect crystals at r²SCAN's lattice, which were held at the offset of that bicrystal's grains, and r²SCAN relaxed the 26 Å between them again, in a slab with about 7 Å or more of each.", "tests": "On 15 ordered grain boundaries in 11 conductors, 25 Å of each crystal in the slab changed the resistance by at most 0.5%. Relaxing a region about 10 Å thicker around each of those boundaries changed its resistance by at most 2%. As a second code, SIESTA with TBtrans repeated 200 of our smaller ordered boundaries in PBEsol, on the same structures and by the same formula. Of those, 95 had a guest, and 183 were drawn at random. It gave no result on 2 more. Our DFT code's whole resistance differed from SIESTA's by a median 1.3%, and by at most 20%.", "lab_check": "This method missed its lab check. As a share of what measured polycrystals show for each boundary crossed, which is itself uncertain by up to twofold, the median resistance of clean coincidence boundaries was about 90% in Al, 20% in Cu and 20% in Ni. Against less certain measurements it was about 50% in Au and 80% in Mo. Aluminium's coherent twin resisted 9 times as much as in its one measurement, in each of two programs. Earlier studies by this method missed too, as real boundaries in bulk metals resisted more than the calculated ones.", "doubts": ["Some of these results are doubtful; see the notes after them."], "results": {"r²SCAN": {"specific_resistance_fOhm_m2": 1.46, "conductance_per_fOhm_m2": 0.3814, "perfect_crystal's_ballistic_conductance_per_fOhm_m2": 0.864, "percent_of_channels_reflected": 55.9, "program's_estimate_of_the_k_sum's_error_in_the_conductance_percent": 0.9}, "PBEsol": {"specific_resistance_fOhm_m2": 1.35, "conductance_per_fOhm_m2": 0.4149, "perfect_crystal's_ballistic_conductance_per_fOhm_m2": 0.946, "percent_of_channels_reflected": 56.1, "program's_estimate_of_the_k_sum's_error_in_the_conductance_percent": 1.0}, "LAK": {"specific_resistance_fOhm_m2": 1.64, "conductance_per_fOhm_m2": 0.3376, "perfect_crystal's_ballistic_conductance_per_fOhm_m2": 0.757, "percent_of_channels_reflected": 55.4, "program's_estimate_of_the_k_sum's_error_in_the_conductance_percent": 0.9}, "PBEsol+SOC": {"specific_resistance_fOhm_m2": 1.65, "conductance_per_fOhm_m2": 0.3452, "perfect_crystal's_ballistic_conductance_per_fOhm_m2": 0.805, "percent_of_channels_reflected": 57.1, "program's_estimate_of_the_k_sum's_error_in_the_conductance_percent": 0.8}}, "range_across_methods_as_percent_of_their_mean": 19.8, "resistivity_that_one_such_boundary_across_a_line_every_10_nm_would_add_uOhm_cm": {"r²SCAN": 14.6, "PBEsol": 13.5, "LAK": 16.4, "PBEsol+SOC": 16.5}, "copper_calculated_likewise": {"boundary": "Σ5 (210)[001] symmetric tilt boundary", "specific_resistance_fOhm_m2": {"r²SCAN": 0.142, "PBEsol": 0.14, "LAK": 0.146}, "this_boundary's_over_that": {"r²SCAN": 10, "PBEsol": 9.6, "LAK": 11}}, "the_boundary": {"about": "In r²SCAN, for the clean boundary in the periodic bicrystal. A bond joins atoms within 3.83 Å. An atom is disturbed if its neighbours lie, as a root mean square, over a tenth of the shortest bond from their places in either grain.", "lattice_constants_A": [3.169, 3.169, 3.169], "energy_J_m2": 2.789, "excess_volume_A3_per_A2": 0.35, "repeat's_area_A2": 75.8, "the_boundary's_plane_is": "no mirror or glide plane", "disturbed_atoms_per_nm2": 30.3, "net_bonds_missing_per_nm2": 13.2, "shortest_distances_A": {"bicrystal": {"W–W": 2.52}, "bulk": {"W–W": 2.74}}}, "its_electrons": {"method": "r²SCAN", "percent_reflected_at_0.15_eV_below_the_Fermi_level_at_it_and_0.15_eV_above": [54, 56, 57], "least_and_most_Bader_charge_e": {"between_the_crystals": {"W": [-0.26, 0.3]}, "in_the_lower_crystal": {"W": 0.01}}}, "structure": {"repeat_in_the_plane_A": [[4.4816, 0.0, 0.0], [2.2408, 16.9178, 0.0]], "lower_crystal": {"fills_the_heights_below_A": 0.824, "vectors_A": [[-4.4816, 0.0, 0.0], [-2.2408, -16.9178, 0.0], [2.2408, 4.7488, 0.2099]], "atoms_A": [["W", 2.241, 14.208, 7.015]]}, "atoms_between_A": [["W", 4.482, 11.831, 0.92], ["W", 2.241, 16.587, 1.131], ["W", 2.241, 4.412, 1.349], ["W", 4.482, 9.154, 1.551], ["W", 2.241, 13.913, 1.757], ["W", 2.241, 1.747, 1.978], ["W", 4.482, 6.48, 2.193], ["W", 2.241, 11.235, 2.387], ["W", 4.482, 15.998, 2.6], ["W", 4.482, 3.818, 2.826], ["W", 2.241, 8.556, 3.021], ["W", 4.482, 13.324, 3.221], ["W", 4.482, 1.16, 3.454], ["W", 2.241, 5.887, 3.67], ["W", 4.482, 10.637, 3.85], ["W", 2.241, 15.409, 4.062], ["W", 2.241, 3.228, 4.307], ["W", 4.482, 7.956, 4.495], ["W", 2.241, 12.724, 4.679], ["W", 2.241, 0.57, 4.923], ["W", 4.482, 5.29, 5.154], ["W", 2.241, 10.036, 5.317], ["W", 4.482, 14.817, 5.52], ["W", 4.482, 2.635, 5.788], ["W", 2.241, 7.357, 5.97], ["W", 4.482, 12.125, 6.131], ["W", 2.241, 16.9, 6.384], ["W", 2.241, 4.692, 6.641], ["W", 4.482, 9.428, 6.787], ["W", 2.241, 14.219, 6.973], ["W", 2.241, 2.045, 7.273], ["W", 4.482, 6.758, 7.454], ["W", 2.241, 11.519, 7.585], ["W", 4.482, 16.319, 7.841], ["W", 4.482, 4.109, 8.135], ["W", 2.241, 8.839, 8.265], ["W", 4.482, 13.625, 8.41], ["W", 4.482, 1.465, 8.764], ["W", 2.241, 6.178, 8.938], ["W", 4.482, 10.926, 9.031], ["W", 2.241, 15.746, 9.262], ["W", 2.241, 3.517, 9.626], ["W", 4.482, 8.24, 9.74], ["W", 2.241, 13.004, 9.838], ["W", 2.241, 0.882, 10.267], ["W", 4.482, 5.596, 10.452], ["W", 2.241, 10.347, 10.522], ["W", 4.482, 15.152, 10.676], ["W", 4.482, 2.897, 11.119], ["W", 2.241, 7.621, 11.212], ["W", 4.482, 12.357, 11.25], ["W", 4.482, 0.294, 11.739], ["W", 2.241, 5.006, 11.877], ["W", 4.482, 9.752, 11.916], ["W", 2.241, 14.51, 11.982], ["W", 2.241, 2.337, 12.855], ["W", 4.482, 7.099, 12.973], ["W", 2.241, 11.857, 13.041], ["W", 4.482, 16.598, 13.228], ["W", 4.482, 13.858, 13.293], ["W", 4.482, 4.433, 13.3], ["W", 2.241, 9.188, 13.304], ["W", 2.241, 14.563, 14.583], ["W", 4.482, 9.822, 14.652], ["W", 2.241, 5.086, 14.681], ["W", 4.482, 0.381, 14.751], ["W", 4.482, 12.405, 15.344], ["W", 2.241, 7.678, 15.397], ["W", 4.482, 2.974, 15.495], ["W", 4.482, 15.233, 15.858], ["W", 2.241, 10.415, 16.021], ["W", 4.482, 5.674, 16.084], ["W", 2.241, 0.966, 16.217], ["W", 2.241, 13.071, 16.72], ["W", 4.482, 8.313, 16.826], ["W", 2.241, 3.599, 16.929], ["W", 2.241, 15.841, 17.266], ["W", 4.482, 11.003, 17.538], ["W", 2.241, 6.261, 17.631], ["W", 4.482, 1.55, 17.782], ["W", 4.482, 13.709, 18.146], ["W", 2.241, 8.92, 18.309], ["W", 4.482, 4.192, 18.435], ["W", 4.482, 16.398, 18.697], ["W", 2.241, 11.598, 18.975], ["W", 4.482, 6.836, 19.11], ["W", 2.241, 2.117, 19.268], ["W", 2.241, 14.299, 19.572], ["W", 4.482, 9.505, 19.773], ["W", 2.241, 4.768, 19.914], ["W", 0.0, 0.06, 20.159], ["W", 4.482, 12.205, 20.431], ["W", 2.241, 7.433, 20.596], ["W", 4.482, 2.71, 20.767], ["W", 4.482, 14.896, 21.03], ["W", 2.241, 10.113, 21.244], ["W", 4.482, 5.365, 21.408], ["W", 2.241, 0.644, 21.623], ["W", 2.241, 12.805, 21.874], ["W", 4.482, 8.033, 22.063], ["W", 2.241, 3.298, 22.24], ["W", 2.241, 15.485, 22.483], ["W", 4.482, 10.718, 22.707], ["W", 2.241, 5.962, 22.885], ["W", 4.482, 1.235, 23.098], ["W", 4.482, 13.402, 23.338], ["W", 2.241, 8.637, 23.539], ["W", 4.482, 3.895, 23.728], ["W", 4.482, 16.077, 23.949], ["W", 2.241, 11.314, 24.169], ["W", 4.482, 6.56, 24.364], ["W", 2.241, 1.822, 24.571], ["W", 2.241, 13.992, 24.797], ["W", 4.482, 9.23, 25.005], ["W", 2.241, 4.483, 25.201], ["W", 2.241, 16.662, 25.415], ["W", 4.482, 11.91, 25.636], ["W", 2.241, 7.153, 25.838], ["W", 4.482, 2.413, 26.047], ["W", 4.482, 14.587, 26.264], ["W", 2.241, 9.829, 26.475], ["W", 4.482, 5.08, 26.679]], "upper_crystal": {"fills_the_heights_above_A": 26.78, "vectors_A": [[4.4816, 0.0, 0.0], [2.2408, 16.9178, 0.0], [-2.2408, -4.7488, 0.2099]], "atoms_A": [["W", 4.482, 2.71, 20.798]]}}, "notes_on_the_results": {"doubts": ["In the transmission's longer slab r²SCAN leaves a force of 0.10 eV/Å on a relaxed atom."]}, "run_times": ["r²SCAN relaxation between two leads, in our DFT code (188 atoms): 27 s on one H100.", "r²SCAN transmission in our DFT code (264 atoms): 8,428 s on 32 vCPUs (AMD EPYC).", "PBEsol transmission in our DFT code (264 atoms): 12,922 s on 32 vCPUs (Intel Xeon).", "LAK transmission in our DFT code, in which at least one calculation stopped for want of memory (264 atoms): 1,987 s on 32 vCPUs (AMD EPYC 9755).", "LAK transmission in our DFT code (264 atoms): 516 s on one H100.", "PBEsol+SOC transmission in our DFT code (264 atoms): 4,460 s on one H100."]}